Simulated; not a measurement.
{"title": "NH₃(g) + C₂H₅* → NH₂* + C₂H₆(g), at a surface Al atom on AlN(10-10)", "sort": "exchange with a surface group", "process": "epitaxy on AlN from the vapour, or its doping, pretreatment or contamination", "equation": "NH₃(g) + C₂H₅* → NH₂* + C₂H₆(g)", "surface": "AlN(10-10): the unreconstructed m-plane. It is clean but for the reacting site. The site is two bonded surface atoms (Al and N), of which the first bears C₂H₅ and the second H. The step takes place at the first of those two atoms. In the equation, * marks a group on the surface.", "molecules": ["ammonia"], "series": [{"series": "exchange with a surface group, as the reaction changes (crystal: AlN; face: (10-10); cover of the other sites: none; other atom's group: H; at a surface Al atom)", "what_changes": "the reaction", "here": "NH₃(g) + C₂H₅* → NH₂* + C₂H₆(g)"}, {"series": "exchange with a surface group, as the crystal changes (reaction: NH₃(g) + C₂H₅* → NH₂* + C₂H₆(g); face: (10-10); cover of the other sites: none; other atom's group: H)", "what_changes": "the crystal", "here": "AlN, at a surface Al atom"}, {"series": "exchange with a surface group, as the face changes (reaction: NH₃(g) + C₂H₅* → NH₂* + C₂H₆(g); crystal: AlN; cover of the other sites: none; other atom's group: H; at a surface Al atom)", "what_changes": "the face", "here": "(10-10)"}], "method": {"slab": "The slab has 6 atomic layers, and was built at the bulk's r²SCAN+rVV10 lattice constants. Its lowest two layers are held, as is the underside's ending of H. The top's reconstruction and cover were chosen, and weren't tested against others. For this record DFT relaxed all but the 48 held atoms of the slab's 120 (Al₄₈C₂H₂₂N₄₈), in a periodic cell of 12.42 by 9.95 Å at 90° (1.23 nm²) that is 25 Å high. Any DFT that went into making the slab beforehand, as for its lattice constants, was done in our DFT code, another plane-wave PAW code.", "dft": "Plane-wave PAW DFT in VASP 6.6.1, with a cutoff of 500 eV, a 2×2 mesh of k-points shifted from Γ by 0.5 and 0.5 of a step, Gaussian smearing of 0.02 eV and a dipole correction. Each gas is one molecule in a box, at the same cutoff. The PAW datasets are VASP's Al, C_GW_new, H_GW and N_GW_new, whose projectors are applied in real space on slabs. Structures were converged on r²SCAN+rVV10's own forces, to 0.03 eV/Å unless a doubt says otherwise, by our optimiser, in which a learned potential only chooses the next point. Each energy is then a single point from a fresh start, with its total moment held at a whole number. Where a closed shell on a slab had orbitals that polarise easily, or a narrow gap, a start with opposed moments was tried too, and a triplet if that won, if the gap was narrow or, in r²SCAN+rVV10, if one atom had filled and empty levels close together. A molecule with a small gap was tried at other total moments. Other methods began from r²SCAN+rVV10's moments, and on a slab kept an open shell's total. The lowest state is given, and that search can miss a lower one. The values in HSE06-D3(BJ), rev-vdW-DF2 and RPBE are such single points on r²SCAN+rVV10's structures, and not those methods' own minima or saddles. RPBE has no dispersion term, so can put a state that dispersion binds, as it does a large adsorbed molecule, far too high. Short launches in RPBE start each run, seed its spins, and print the charges of r²SCAN+rVV10's orbitals, which they then hold still. Their energies and forces, of which VASP can warn, aren't used.", "search": "Paths were searched with the potential PET-MAD (PET-MAD-S 1.6, learned from r²SCAN without spin), with D3(BJ) added. From 3 choices of reacting atoms it relaxed 98 poses with the bonds half made, tried to climb from 4 of them to saddles, and drove the bonds from 10 other starts, and found 7 paths, repeats included. A first search, which drew the gas to the group's own site, gave a higher path. This one drew it to the bare atoms beside that site. 2 of the lowest paths were then tried in DFT. The record gives one that runs downhill from the gas if there is one, and otherwise the lowest, preferring those without side reactions. Each saddle has a negative curvature in DFT, and was followed down on both sides. A lower path, or another reaction altogether, may exist. Any barrier between the gas and the path's start wasn't searched for in DFT.", "zero_point_terms": "They are harmonic, from the vibrations of 19 atoms at and around the reacting bonds, with all the others held. Each is for r²SCAN+rVV10's own states, and needn't suit a method whose value is between others. DFT's are from central differences of 0.03 Å, which soften the turning of an X–H, so that a free H₂'s or HF's reads up to about 200i cm⁻¹. "}, "known_errors": ["This sort of step hasn't been checked against measurements. Where 17 of our saddles' energies from the gas were set against experiments, mostly for small molecules on silicon and metals, r²SCAN+rVV10 was off by 0.38 eV on average (70% of their mean size), and too low in 16. On the same structures the error was 0.30 eV (55%) in rev-vdW-DF2, 0.28 eV (51%) in RPBE. These checks, and any counts of repeated searches, are from calculations in our DFT code, another code. On our DFT code's structures for 81 cases, VASP's barriers and energies differed from that code's by a mean 0.016 eV in r²SCAN+rVV10 (1.4% of their mean size), by 0.009 eV or less in HSE06-D3(BJ) and RPBE (under 1%), and by 0.031 eV in rev-vdW-DF2 (3%). In the 38 quickest of 64 cases that were repeated whole, r²SCAN+rVV10's values differed by a median 0.013 eV (1%). But three of those searches ended with another path or site, and had values up to fourfold, or 1.5 eV, apart.", "In 94 random steps of this kind, a second search with two to four times the tries found a path more than 0.1 eV lower, or one with no barrier, in 6, where barriers averaged 1.0 eV. Six slower ones hadn't ended, and neither search can find a mechanism that wasn't among its routes.", "In our DFT code, a finer k-mesh moved barriers and reaction energies by under 0.01 eV on average (under 1%), and by 0.17 eV at most.", "Energies are electronic ones, extrapolated to no smearing, with no zero-point, thermal or entropy terms and no spin–orbit coupling. They hold for this slab and coverage, and the slab's size wasn't varied for this case."], "doubts": ["Some of these results are doubtful; see the notes after them."], "reacting_bonds": {"site_and_mechanism": "the molecule's H atom bonds to the surface group's C atom, and the rest of the molecule stays on the surface", "bonds_to_form": ["H122–C114"], "bonds_to_break": ["N121–H122", "Al2–C114"], "pairs_that_the_search_drew_together": ["N121–Al1"]}, "outcome": "Two saddles were found on the path.", "values": [{"quantity": "barrier", "definition": "The energy of saddle 1 less that of the adsorbed complex. It's the path's largest rise from a minimum to a later saddle. The path itself starts 0.15 eV above the latter, and no barrier between those two was calculated.", "eV": {"r²SCAN+rVV10": 1.26, "HSE06-D3(BJ)": 1.37, "rev-vdW-DF2": 1.21, "RPBE": 1.15}, "agreement": "The slab's 3 methods with dispersion span 0.16 eV, or 13% of r²SCAN+rVV10's value.", "zero_point_term_to_add_eV": {"r²SCAN+rVV10": -0.11}}, {"quantity": "saddle's energy from the gas", "definition": "The energy of saddle 1 less that of the reactants apart. It's negative where the saddle lies below the gas's level.", "eV": {"r²SCAN+rVV10": -0.79, "HSE06-D3(BJ)": -0.68, "rev-vdW-DF2": -0.71, "RPBE": -0.26}, "agreement": "The slab's 3 methods with dispersion agree on the sign, and span 0.11 eV, or 14% of r²SCAN+rVV10's value. RPBE, without dispersion, has the same sign as r²SCAN+rVV10.", "zero_point_term_to_add_eV": {"r²SCAN+rVV10": 0.0}}, {"quantity": "reverse barrier", "definition": "The energy of saddle 1 less that of the path's end. It's the largest such rise on the way back from the path's end.", "eV": {"r²SCAN+rVV10": 0.82, "HSE06-D3(BJ)": 0.85, "rev-vdW-DF2": 0.84, "RPBE": 0.93}, "agreement": "The slab's 3 methods with dispersion span 0.03 eV, or 4% of r²SCAN+rVV10's value.", "zero_point_term_to_add_eV": {"r²SCAN+rVV10": -0.1}}, {"quantity": "adsorption energy", "definition": "The energy of the adsorbed complex less that of the reactants apart. It's negative where the gas binds, before it reacts. Only places near the reacting sites were searched.", "eV": {"r²SCAN+rVV10": -2.06, "HSE06-D3(BJ)": -2.04, "rev-vdW-DF2": -1.92, "RPBE": -1.41}, "agreement": "The slab's 3 methods with dispersion agree on the sign, and span 0.14 eV, or 7% of r²SCAN+rVV10's value. RPBE, without dispersion, has the same sign as r²SCAN+rVV10.", "zero_point_term_to_add_eV": {"r²SCAN+rVV10": 0.11}}, {"quantity": "reaction energy", "definition": "The energy of the products apart less that of the reactants apart. It's negative where the step releases energy. The surface after was relaxed from this path's end, and may not be in its lowest form.", "eV": {"r²SCAN+rVV10": -1.14, "HSE06-D3(BJ)": -0.98, "rev-vdW-DF2": -1.15, "RPBE": -1.32}, "agreement": "The slab's 3 methods with dispersion agree on the sign, and span 0.17 eV, or 15% of r²SCAN+rVV10's value. RPBE, without dispersion, has the same sign as r²SCAN+rVV10.", "zero_point_term_to_add_eV": {"r²SCAN+rVV10": 0.07}}, {"quantity": "reaction energy before anything leaves", "definition": "The energy of the path's end less that of the reactants apart.", "eV": {"r²SCAN+rVV10": -1.62, "HSE06-D3(BJ)": -1.52, "rev-vdW-DF2": -1.55, "RPBE": -1.19}, "agreement": "The slab's 3 methods with dispersion agree on the sign, and span 0.10 eV, or 6% of r²SCAN+rVV10's value. RPBE, without dispersion, has the same sign as r²SCAN+rVV10.", "zero_point_term_to_add_eV": {"r²SCAN+rVV10": 0.09}}, {"quantity": "desorption energy of what leaves", "definition": "The energy of the products apart less that of the path's end. It includes the surface's relaxation afterwards, and no barrier to it was searched for.", "eV": {"r²SCAN+rVV10": 0.48, "HSE06-D3(BJ)": 0.54, "rev-vdW-DF2": 0.4, "RPBE": -0.13}, "agreement": "The slab's 3 methods with dispersion agree on the sign, and span 0.14 eV, or 29% of r²SCAN+rVV10's value. RPBE, without dispersion, has the opposite sign to r²SCAN+rVV10.", "zero_point_term_to_add_eV": {"r²SCAN+rVV10": -0.02}}], "rate_constants": {"about": "log₁₀ of rates in s⁻¹ over one saddle at one site, by harmonic transition-state theory. Each takes its method's energies, and r²SCAN+rVV10's quantum vibrations of the atoms that the zero-point terms cover, with those under 50 cm⁻¹ raised to that. The spread is that of the methods with dispersion. It isn't the whole error, since tunnelling, other paths, anharmonic motion and the other atoms' entropy are left out. None is given where a barrier is too low for the theory, or from a molecule that the method binds by under 3kT. They haven't been checked against measurements, and aren't rates of growth or etching.", "tables": [{"of": "From the gas over saddle 1. It's for a free site and an ideal gas at 1 Torr, and holds while adsorbed molecules mostly desorb again. None is given where they would mostly fill the site.", "rates": [{"celsius": 1350, "log10_per_second": {"r²SCAN+rVV10": null, "HSE06-D3(BJ)": 4.7, "rev-vdW-DF2": 4.8, "RPBE": 3.4}}, {"celsius": 1600, "log10_per_second": {"r²SCAN+rVV10": null, "HSE06-D3(BJ)": 4.5, "rev-vdW-DF2": 4.6, "RPBE": 3.4}}]}, {"of": "From the adsorbed complex over saddle 1. The molecule can desorb instead, so this doesn't rank gases by how readily they react.", "rates": [{"celsius": 1100, "log10_per_second": {"r²SCAN+rVV10": 8.4, "HSE06-D3(BJ)": 8.0, "rev-vdW-DF2": 8.6, "RPBE": 8.8}, "spread_in_decades": 0.6}, {"celsius": 1350, "log10_per_second": {"r²SCAN+rVV10": 9.0, "HSE06-D3(BJ)": 8.7, "rev-vdW-DF2": 9.2, "RPBE": 9.4}, "spread_in_decades": 0.5}, {"celsius": 1600, "log10_per_second": {"r²SCAN+rVV10": 9.5, "HSE06-D3(BJ)": 9.3, "rev-vdW-DF2": 9.7, "RPBE": 9.8}, "spread_in_decades": 0.4}]}, {"of": "Backwards from the path's end over saddle 1. The molecule can desorb instead, so this doesn't rank gases by how readily they react.", "rates": [{"celsius": 1100, "log10_per_second": {"r²SCAN+rVV10": 9.3, "HSE06-D3(BJ)": 9.2, "rev-vdW-DF2": 9.3, "RPBE": null}, "spread_in_decades": 0.1}, {"celsius": 1350, "log10_per_second": {"r²SCAN+rVV10": 9.7, "HSE06-D3(BJ)": 9.7, "rev-vdW-DF2": null, "RPBE": null}}, {"celsius": 1600, "log10_per_second": {"r²SCAN+rVV10": null, "HSE06-D3(BJ)": 10.0, "rev-vdW-DF2": null, "RPBE": null}}]}]}, "notes": ["Where two minima follow each other on the path, the saddle between them wasn't located. They can differ in conformation or in bonding.", "A separate search over sites and conformers found no product of this equation alone that lies more than 0.05 eV below this path's.", "HSE06-D3(BJ)'s exact exchange is on VASP's coarser grid (PRECFOCK = Fast). "], "states": {"about": "All of these are r²SCAN+rVV10's, unless a key names another method. An atom's number is its place in the cell, and a bonded neighbour is any atom within about 1.3 times the sum of the covalent radii, which at a saddle can be a mere contact. Energies count from the surface before the step, with any arriving gas far away. An imaginary wavenumber is from DFT's curvature along a direction that the optimiser's model gave, so its size is roughly a lower limit. Stiff vibrations are the harmonic ones above 1300 cm⁻¹, of the atoms around the reacting bonds alone. A slab's gap and edges are those of the whole thin slab at its k-points, surface states and underside included, so they aren't the material's own. Those points omit Γ, so they can overstate even the slab's gap, and serve only to compare states. Where a molecule has no bound empty level, its LUMO is a state of its box. The dipole is the whole cell's, and is positive where its positive end is on top. Bader's charges are from VASP's smooth valence density, in basins that critic2 found, and in tests lay up to 0.23 e from those of our DFT code (about 6% of Si's, and 10% of H's). ", "in_order": [{"state": "the surface before the step", "is": "a minimum", "lengths_Å": {"Al2–C114": 1.98}, "bonded_neighbours_Å": {"Al1": "N5 1.78, N22 1.83, N21 1.86", "Al2": "N22 1.90, N23 1.90, N6 1.93, C114 1.98", "C114": "H119 1.10, H120 1.10, C115 1.54, Al2 1.98"}, "bader_charges_e": {"Al1": 2.36, "Al2": 2.37, "C114": -0.6}, "gap_eV": {"r²SCAN+rVV10": 3.32, "HSE06-D3(BJ)": 4.07}, "band_edges_from_the_vacuum_eV": {"r²SCAN+rVV10": {"highest_filled": -5.62, "lowest_empty": -2.31}, "HSE06-D3(BJ)": {"highest_filled": -6.13, "lowest_empty": -2.06}}, "dipole_e_Å": 1.05}, {"state": "the arriving gas", "is": "a molecule of NH₃", "lengths_Å": {"N121–H122": 1.01}, "stiff_vibrations_per_cm": [1666, 1666, 3452, 3574, 3576], "bonded_neighbours_Å": {"N121": "H123 1.01, H124 1.01, H122 1.01", "H122": "N121 1.01"}, "bader_charges_e": {"N121": -1.25, "H122": 0.42}, "homo_lumo_gap_eV": {"r²SCAN+rVV10": 6.2, "HSE06-D3(BJ)": 6.75}}, {"state": "the adsorbed complex", "is": "a minimum off the path, the lowest that was found with the gas whole, which may lie at another site", "energy_eV": -2.06, "lengths_Å": {"N121–H122": 1.02, "N121–Al3": 1.98, "H124–Al3": 2.41}, "bonded_neighbours_Å": {"Al3": "N7 1.80, N23 1.88, N24 1.89, N121 1.98", "N121": "H123 1.02, H122 1.02, H124 1.05, Al3 1.98", "H122": "N121 1.02", "H124": "N121 1.05"}, "bader_charges_e": {"Al3": 2.4, "N121": -1.49, "H122": 0.48, "H124": 0.53, "sum over the atoms from the gas": -0.02}, "gap_eV": {"r²SCAN+rVV10": 3.21, "HSE06-D3(BJ)": 3.95}, "dipole_e_Å": 1.4, "other_bonds_since_the_reactants": "Al3–N121 formed"}, {"state": "the path's start", "is": "a minimum", "energy_eV": -1.91, "lengths_Å": {"H122–C114": 2.48, "N121–H122": 1.02, "Al2–C114": 1.99, "N121–Al1": 1.98}}, {"state": "saddle 1", "is": "a saddle", "energy_eV": -0.79, "lengths_Å": {"H122–C114": 1.3, "N121–H122": 1.52, "Al2–C114": 2.18, "N121–Al1": 1.87}, "angles_deg": {"N121–H122–C114": 160, "Al2–C114–H122": 70}, "imaginary_wavenumber_per_cm": 904, "bonded_neighbours_Å": {"Al1": "N5 1.82, N121 1.87, N21 1.91, N22 1.92", "Al2": "N22 1.84, N23 1.87, N6 1.90, C114 2.18", "C114": "H120 1.10, H119 1.11, H122 1.30, C115 1.53, Al2 2.18", "N121": "H124 1.01, H123 1.02, Al1 1.87", "H122": "C114 1.30"}, "bader_charges_e": {"Al1": 2.41, "Al2": 2.4, "C114": -0.44, "N121": -1.55, "H122": 0.32}, "gap_eV": {"r²SCAN+rVV10": 2.97, "HSE06-D3(BJ)": 3.72}, "dipole_e_Å": 1.31}, {"state": "intermediate 1", "is": "a minimum", "energy_eV": -0.96, "lengths_Å": {"H122–C114": 1.12, "N121–H122": 2.18, "Al2–C114": 2.39, "N121–Al1": 1.82}}, {"state": "intermediate 2", "is": "a minimum", "energy_eV": -0.94, "lengths_Å": {"H122–C114": 1.13, "N121–H122": 2.25, "Al2–C114": 2.41, "N121–Al1": 1.82}, "other_bonds_since_the_reactants": "Al2–H122 formed"}, {"state": "saddle 2", "is": "a saddle", "energy_eV": -0.88, "lengths_Å": {"H122–C114": 1.12, "N121–H122": 2.41, "Al2–C114": 2.72, "N121–Al1": 1.84}, "angles_deg": {"N121–H122–C114": 158, "Al2–C114–H122": 42}, "bonded_neighbours_Å": {"Al1": "N5 1.83, N121 1.84, N22 1.93, N21 1.94", "Al2": "N22 1.81, N23 1.86, N6 1.88, H122 2.02", "C114": "H119 1.09, H120 1.10, H122 1.12, C115 1.52", "N121": "H124 1.01, H123 1.02, Al1 1.84", "H122": "C114 1.12, Al2 2.02"}, "bader_charges_e": {"Al1": 2.41, "Al2": 2.39, "C114": 0.1, "N121": -1.6, "H122": -0.13}, "gap_eV": {"r²SCAN+rVV10": 2.88, "HSE06-D3(BJ)": 3.62}, "dipole_e_Å": 1.33}, {"state": "the path's end", "is": "a minimum", "energy_eV": -1.62, "lengths_Å": {"H122–C114": 1.09, "N121–H122": 4.48, "Al2–C114": 4.32, "N121–Al1": 2.08}, "bonded_neighbours_Å": {"Al1": "N5 1.81, N22 1.87, N21 1.95, N121 2.08", "Al2": "N22 1.84, N6 1.91, N23 1.91, N121 2.00", "C114": "H122 1.09, H120 1.10, H119 1.11, C115 1.52", "N121": "H124 1.02, H123 1.02, Al2 2.00, Al1 2.08", "H122": "C114 1.09"}, "bader_charges_e": {"Al1": 2.39, "Al2": 2.4, "C114": -0.11, "N121": -1.66, "H122": 0.0}, "gap_eV": {"r²SCAN+rVV10": 3.07, "HSE06-D3(BJ)": 3.8}, "dipole_e_Å": 1.52, "other_bonds_since_the_reactants": "Al2–N121 formed"}, {"state": "the surface after the step", "is": "a minimum", "lengths_Å": {"N121–Al1": 2.07}, "stiff_vibrations_per_cm": [1566, 3415, 3424, 3508], "bonded_neighbours_Å": {"Al1": "N5 1.81, N22 1.88, N21 1.95, N121 2.07", "Al2": "N22 1.84, N6 1.91, N23 1.92, N121 1.99", "N121": "H124 1.02, H123 1.02, Al2 1.99, Al1 2.07"}, "bader_charges_e": {"Al1": 2.39, "Al2": 2.4, "N121": -1.66}, "gap_eV": {"r²SCAN+rVV10": 3.08, "HSE06-D3(BJ)": 3.81}, "band_edges_from_the_vacuum_eV": {"r²SCAN+rVV10": {"highest_filled": -5.12, "lowest_empty": -2.04}, "HSE06-D3(BJ)": {"highest_filled": -5.6, "lowest_empty": -1.8}}, "dipole_e_Å": 1.3, "other_bonds_since_the_reactants": "Al2–N121 formed"}, {"state": "the leaving gas", "is": "a molecule of C₂H₆", "lengths_Å": {"H122–C114": 1.09}, "bonded_neighbours_Å": {"C114": "H120 1.09, H119 1.09, H122 1.09, C115 1.52", "H122": "C114 1.09"}, "bader_charges_e": {"C114": 0.04, "H122": 0.0}, "homo_lumo_gap_eV": {"r²SCAN+rVV10": 8.32, "HSE06-D3(BJ)": 8.74}}]}, "structures": {"about": "Positions in Å of the reacting groups and the atoms that hold them, with the vacuum along +z. The slab is periodic in its plane, so two bonded atoms may be printed a cell apart. The minima and saddles are r²SCAN+rVV10's.", "the path's start": "Al1 1.56 2.56 13.73; Al2 4.66 2.42 13.85; N5 1.56 4.36 13.75; N6 4.66 4.35 13.70; N21 0.02 1.86 12.89; N22 3.11 1.88 12.90; N23 6.20 1.87 12.87; C114 4.84 2.25 15.82; C115 4.96 0.91 16.56; H116 5.07 1.03 17.64; H117 4.10 0.25 16.37; H118 5.83 0.34 16.19; H119 5.76 2.84 16.02; H120 4.06 2.87 16.30; N121 1.56 1.62 15.47; H122 2.42 1.76 15.99; H123 1.52 0.62 15.16; H124 0.78 1.82 16.10", "saddle 1": "Al1 1.57 2.56 13.79; Al2 4.62 2.42 13.74; N5 1.56 4.37 13.73; N6 4.65 4.31 13.73; N21 0.03 1.86 12.90; N22 3.10 1.88 12.86; N23 6.19 1.87 12.89; C114 4.69 2.12 15.90; C115 4.74 0.88 16.80; H116 5.55 0.93 17.52; H117 3.80 0.78 17.35; H118 4.86 -0.01 16.18; H119 5.71 2.21 15.46; H120 4.60 3.04 16.49; N121 1.96 1.91 15.50; H122 3.47 2.04 15.48; H123 1.76 0.91 15.62; H124 1.59 2.41 16.31", "saddle 2": "Al1 1.62 2.56 13.84; Al2 4.59 2.41 13.65; N5 1.56 4.38 13.72; N6 4.64 4.29 13.75; N21 0.05 1.87 12.93; N22 3.09 1.86 12.81; N23 6.19 1.87 12.88; C114 5.66 1.84 16.08; C115 5.37 1.52 17.54; H116 6.30 1.40 18.10; H117 4.79 2.32 18.02; H118 4.79 0.59 17.62; H119 6.21 1.02 15.61; H120 6.20 2.78 15.97; N121 2.24 2.04 15.49; H122 4.65 1.92 15.62; H123 2.18 1.05 15.73; H124 1.98 2.58 16.31", "the path's end": "Al1 1.73 2.54 13.76; Al2 4.48 2.41 13.75; N5 1.58 4.35 13.74; N6 4.64 4.31 13.73; N21 0.07 1.87 12.97; N22 3.09 1.83 12.69; N23 6.15 1.89 12.97; C114 8.08 1.88 16.08; C115 9.33 1.18 16.60; H116 10.00 0.88 15.79; H117 9.88 1.83 17.29; H118 9.06 0.27 17.13; H119 7.60 1.21 15.33; H120 8.32 2.89 15.69; N121 3.16 2.17 15.22; H122 7.32 2.05 16.85; H123 3.14 1.20 15.53; H124 3.15 2.74 16.06"}, "notes_on_the_results": {"doubts": ["In the adsorbed complex, from which the barrier counts, the gas is bonded to Al3 and not to the reacting site. It binds there by 2.06 eV in r²SCAN+rVV10, so much of that value may be its release, and not the reaction's own barrier."]}, "run_times": ["relaxations with the learned potential PET-MAD and D3(BJ) (120 atoms): 46 s on 8 vCPUs (Intel Xeon).", "search for the step's paths with the learned potential PET-MAD and D3(BJ), 2 runs (124 atoms): 3,762 to 6,718 s each on 16 vCPUs (AMD EPYC).", "r²SCAN+rVV10 relaxation in VASP, with the learned potential PET-MAD choosing the steps, 11 runs (116 to 124 atoms): 300 to 1,441 s each on 32 vCPUs (AMD EPYC, Intel Xeon).", "r²SCAN+rVV10 single point in VASP, after a rough start in RPBE, 21 runs (116 to 124 atoms): 231 to 473 s each on 32 vCPUs (AMD EPYC, Intel Xeon).", "r²SCAN+rVV10 relaxation of a molecule in VASP, with the learned potential PET-MAD choosing the steps, 3 runs (4 to 8 atoms): 80 to 162 s each on 8 vCPUs (AMD EPYC, Intel Xeon).", "r²SCAN+rVV10 single point of a molecule in VASP, after a rough start in RPBE, 3 runs (4 to 8 atoms): 85 to 129 s each on 8 vCPUs (AMD EPYC, Intel Xeon).", "r²SCAN+rVV10 search for saddles and their ends in VASP, with the learned potential PET-MAD choosing the steps, 2 runs (124 atoms): 5,331 to 6,670 s each on 32 vCPUs (AMD EPYC).", "rev-vdW-DF2 single point of a molecule in VASP, after a rough start in RPBE, 3 runs (4 to 8 atoms): 34 to 45 s each on 8 vCPUs (AMD EPYC, Intel Xeon).", "RPBE single point of a molecule in VASP, after a rough start in RPBE, 3 runs (4 to 8 atoms): 24 to 27 s each on 8 vCPUs (AMD EPYC, Intel Xeon).", "HSE06-D3(BJ) single point of a molecule in VASP, after a rough start in RPBE, 3 runs (4 to 8 atoms): 23 to 39 s each on 8 vCPUs (AMD EPYC, Intel Xeon).", "rev-vdW-DF2 single point in VASP, after a rough start in RPBE, 10 runs (116 to 124 atoms): 315 to 425 s each on 16 vCPUs (AMD EPYC, Intel Xeon).", "RPBE single point in VASP, after a rough start in RPBE, 10 runs (116 to 124 atoms): 211 to 366 s each on 16 vCPUs (AMD EPYC, Intel Xeon).", "HSE06-D3(BJ) single point in VASP, after a rough start in RPBE, 10 runs (116 to 124 atoms): 1,376 to 4,014 s each on 32 vCPUs (AMD EPYC, Intel Xeon).", "r²SCAN+rVV10 force constants by finite differences in VASP, 11 runs (116 to 124 atoms): 5,296 to 18,823 s each on 32 vCPUs (AMD EPYC, Intel Xeon).", "r²SCAN+rVV10 force constants by finite differences in VASP, 3 runs (4 to 8 atoms): 715 to 1,370 s each on 8 vCPUs (AMD EPYC, Intel Xeon).", "search for the lowest product with the learned potential PET-MAD and D3(BJ) (124 atoms): 242 s on 16 vCPUs (AMD EPYC)."]}